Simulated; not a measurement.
{"formula": "TeO2", "space_group": "P4_12_12", "property": "point defect", "of": {"defect": "interstitial Li"}, "method": {"name": "r²SCAN supercell at one k-point, searched from several starting structures in PBEsol, corrected for its size, and set against HSE06's band edges, with the energies of the states that are stable or nearly so from a larger supercell of 96 atoms", "program": "VASP 6.6.1, with our DFT code for the band edges and the permittivity, and pydefect 0.10.1 for the correction", "known_error": "This sort of defect wasn't checked systematically, but donors' levels deeper than 0.1 eV were 0.4 eV from measured ones on average, and anion vacancies' 0.6 eV; formation energies were 0.5 eV off for Schottky and Frenkel pairs, nearly all in halides, and a like calculation of neutral oxygen vacancies was 0.8 eV off; those tests had no larger supercell."}, "notes": ["Charges from +1 to −1 were calculated, in a supercell of 48 atoms whose images lie 9.7 Å apart. There, at one mean-value k-point, away from Γ, VASP relaxed 17 defect structures with PBEsol, and then, with r²SCAN, the best at each charge that the defect held. A relaxation stops, often at its first step in the second functional, once it is predicted to gain under 4 meV more in the first or 8 meV in the second, and that gain is counted. One that runs out of steps may have up to 50 meV left. The size correction (after Kumagai and Oba) uses a static permittivity of 20 to 24 by axis.", "The remaining notes are on the crystal's structure and ground state.", "The gap in r²SCAN is typically 20 to 30% too narrow, by our tests."], "caution": "Some of these results are doubtful; see the notes after them.", "values": {"host_band_gap_eV": 4.16, "stable_charges": [1], "further_charges_may_be_stable": true, "transition_levels": [], "formation_energy_with_fermi_level_at_valence_band_top_eV": {"+1": -1.14}, "formation_energy_with_fermi_level_in_mid_gap_eV": 0.93, "growth_for_these_energies": {"favours_the_defect": "most", "chemical_potentials_from_elements_at_0_K_eV": {"Li": -2.97}, "in_equilibrium_with": ["elemental Te", "solid Li₂Te₂O₅ from the Materials Project"]}}, "structure": {"cell": {"a": 4.845, "c": 7.704}, "sites": [["Te", "4a", 0.0299, 0.0299, 0], ["O", "8b", 0.1389, 0.262, 0.184]], "relaxed_in": "r²SCAN", "starting_structure": "a calculated one from the Materials Project"}, "ground_state": {"method": "r²SCAN", "program": "our DFT code", "energy_above_hull_meV_per_atom": 0, "magnetic_order": "none"}, "notes_on_the_results": {"notes": ["Aligned by the mean electrostatic potential, HSE06's valence-band top lies 0.50 eV below r²SCAN's, and its conduction-band bottom 0.25 eV above r²SCAN's, whose gap is 3.40 eV with the supercell's settings. These values leave out spin–orbit coupling, which narrows the ground state's gap by 0.09 eV. Unless it is said below, a deep level stays put while those edges move, so its depth changes by that edge's shift.", "With r²SCAN, VASP also relaxed the states that are stable or nearly so in a larger supercell, of 96 atoms whose images lie 12.4 Å apart, and corrected them likewise. That changed their energies by −0.02 eV at +1, 0.00 eV at 0, −0.03 eV at 0 with the electron trapped and −0.02 eV at −1. The results include those changes, while the structures, the relaxation that follows a capture and any other state's energy are the first cell's. Counting from the valence-band top, the first cell alone gave (+1/−1) at 3.10 eV. Not all of that is settled.", "At a charge of +1, it has 4 O at 1.86 to 2.09 Å. At a charge of −1, it has 3 O at 1.92 to 1.97 Å, and one Te atom has moved 1.3 Å away from it.", "From its element at 0 K, whatever else that would form, it costs 2.97 eV less.", "The following capture's numbers are only for information, and aren't settled, since the energy of one of its two charges isn't. At a charge of 0 the defect can capture a hole from the valence-band top, which frees 3.32 eV. The atoms then move, by 5.6 amu^½ Å in mass-weighted distance, and give 1.96 eV to phonons, so the emission peaks at 1.36 eV. Of that relaxation, 0.31 eV is the correction for the cell's size, mostly for the ions' polarisation beyond it. The motion and its forces are only those within the cell. By the forces that set off that motion, the phonons' mean energy is 38 meV, and so the Huang–Rhys factor is 52. That makes the band 0.64 eV wide at half its height in the cold, and 0.81 eV at 300 K. The two states' parabolas cross 0.24 eV up, which is the classical barrier to capture without light. Any error in HSE06's gap passes into these energies. This capture is at the level (+1/0), 3.32 eV above the valence-band top and 0.84 eV below the conduction-band bottom. That isn't among the levels above, since the state at a charge of 0 misses being stable by 0.22 eV where it comes nearest. In that state the electron traps itself. 39% of its orbital is on one Te, with 36% in all on two O nearby. The Te's 4 bonds to O, of 1.87 to 2.27 Å, lengthen by between 0.04 and 0.18 Å. At one O, the angle between its two bonds closes from 138° to 114°.", "At a charge of −1 the defect has more electrons than its kind usually holds. The extra electrons may be trapped on the host's atoms beside it, and no run shows whether they would be lower if trapped far away.", "A charge more negative than 0 would be unusual for this defect, and isn't counted. Whether a charge more negative than +1 is stable isn't known, since that turns on an energy that this method can't give.", "These numbers aren't settled, and are only for information. With the Fermi level at the valence-band top, the formation energy came out at 2.17 eV at a charge of 0 and 5.05 eV at −1. Counted from the valence-band top, the runs put the level (+1/−1) at 3.10 eV.", "O₂ is taken as no richer than at 1000 K and 1 bar, and all else is at 0 K. With the Fermi level less than 1.14 eV above the valence-band top its energy is below zero, so it would form until it had pushed the Fermi level back.", "Only the nearest neighbours are listed, so longer bonds may be left out. HSE06 often makes so wide a gap too narrow, by a few tenths of an eV or, in the widest, by over 2 eV, so levels may lie further from one edge or both than is given, and one just inside the true gap may be missed. The edges' error also passes into the formation energies of charged states, and of those with a shallow or localised carrier.", "Another form of this crystal is 1 meV per atom lower, so this one may be unstable to a distortion that this supercell can't hold.", "The remaining notes are on the crystal's structure and ground state.", "The crystal's relaxation began in space group P2_12_12_1 with 12 atoms in the primitive cell, and ended within 0.03 Å of the higher symmetry of space group P4_12_12."]}, "run_times": {"this_property": ["Our DFT code, r²SCAN single point, 2 runs (12 atoms): 14 s (75 k-points) and 18 s (216 k-points) on 4 vCPUs (AMD EPYC).", "Our DFT code, HSE06 single point with band energies (12 atoms, 32 k-points, bands at 3 k-points): 34 s on 16 vCPUs (AMD EPYC).", "Our DFT code, r²SCAN single point with band energies (12 atoms, 96 k-points, bands at 4 k-points): 7 s on 4 vCPUs (AMD EPYC).", "Our DFT code, r²SCAN DFPT Γ-point phonons, permittivity and Born charges with their ground state (12 atoms, 75 k-points, further k-points of its own for the field's response): 28 s on 16 vCPUs (AMD EPYC).", "pydefect, finite-size charge corrections, 28 runs: 2 to 3 s each on 4 vCPUs (AMD EPYC), summing to 75 s.", "Its runs, timed or not, include those on the perfect crystal, and any on an element, but not those behind its hull of competing phases."]}}